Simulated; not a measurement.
{"formula": "PmErIn2Te4", "space_group": "P2/m", "property": "band gap", "method": {"name": "HSE06, without phonons or spin–orbit coupling", "program": "our DFT code", "known_error": "In our tests HSE06 closed several narrow gaps, of up to 0.3 eV, and an optical one of 0.75 eV. A zero can also be false where the real crystal has a lower symmetry."}, "notes": ["The calculation keeps the crystal's symmetry, so it could miss a gap that needs orbitals or charges to order, or atoms to pair.", "The remaining notes are on the crystal's structure and ground state.", "Pm and Er are calculated as trivalent, with their 4f electrons held in the core, so those moments and levels are left out. Their PAW files are pslibrary's, regenerated with an added f projector that was set by agreement with VASP.", "The ground state's values with spin–orbit coupling are our DFT code's without it, plus the changes that VASP finds in r²SCAN, since our DFT code can't add it with our PAW files that hold 4f electrons in the core."], "caution": "Some of these results are doubtful; see the notes after them.", "values": {"band_gap_eV": 0.0}, "structure": {"cell": {"a": 7.62, "b": 4.392, "c": 8.408, "beta": 107.51}, "sites": [["Pm", "1a", 0, 0, 0], ["Er", "1e", 0.5, 0.5, 0], ["In", "1f", 0, 0.5, 0.5], ["In", "1g", 0.5, 0, 0.5], ["Te", "2m", 0.2674, 0, 0.7791], ["Te", "2n", 0.2496, 0.5, 0.2257]], "relaxed_in": "r²SCAN+rVV10", "starting_structure": "a calculated one from the Alexandria database"}, "ground_state": {"method": "r²SCAN+rVV10", "program": "our DFT code", "energy_above_hull_meV_per_atom": 33, "band_gap_eV": 0.0, "band_gap_with_spin_orbit_eV": 0.0, "magnetic_order_without_4f_moments": "none"}, "notes_on_the_results": {"notes": ["The bands touch, cross or nearly do, so any gap is under 0.05 eV.", "The band edges aren't followed once the gap has closed, so how far the bands overlap or have crossed is unknown.", "With spin–orbit coupling a gap may open where bands touch or cross.", "The remaining notes are on the crystal's structure and ground state.", "The ground state's bands, in r²SCAN+rVV10, touch or overlap only slightly, and that functional can close a real gap."]}, "run_times": {"this_property": ["Our DFT code, HSE06 single point with band energies (8 atoms, 54 k-points, bands at 4 k-points): 3.0 min on 16 vCPUs (Intel Xeon)."]}}